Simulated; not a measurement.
{"formula": "NaPt3B", "space_group": "P6/mmm", "property": "Seebeck coefficient against doping and temperature", "of": {"carriers": "holes"}, "method": {"name": "Boltzmann equation at a constant relaxation time, on r²SCAN's bands with spin–orbit coupling", "program": "The DFT code and BoltzTraP2 26.3.1", "known_error": "In our tests on six undoped semimetals at 300 K, it had the wrong sign in four, and missed the measured coefficients by 9 to 177 μV/K. In later tests with the DFT code on ScAs and WSi₂, whose bands overlap by over 1 eV, it had the right signs, and missed their small coefficients by up to 7 μV/K. Our only test on a doped crystal whose bands overlap by over 0.1 eV in r²SCAN was Cu₃SbSe₄, which is really a semiconductor, and there it missed measured coefficients by up to 340 μV/K."}, "notes": ["Each mass is that of one parabolic band with as many holes and the same conductivity or Seebeck coefficient. Those are of the holes alone, and count the undoped crystal's own among them.", "The values without an axis are for grains of all orientations side by side.", "While one sign of carrier conducts, the coefficient depends on how the relaxation time changes with energy, and not on its length. The second set of values has scattering in proportion to the density of states, which in doped crystals missed measurements by more, nearly always falling short, and sometimes had the wrong sign. Among undoped semimetals it had the measured sign in CoSi, NbP, NbAs, TaAs and ScAs, but on r²SCAN's bands not in Fe₂VAl.", "Doping only moves the Fermi level in the static crystal's bands, which is crude at 10²¹ per cm³. Phonon drag and polarons are left out, and whether the crystal can be so doped or so heated isn't calculated."], "caution": "Some of these results are doubtful; see the notes after them.", "values": {"seebeck_coefficient_microvolt_per_K": null}, "structure": {"cell": {"a": 5.56, "c": 5.523}, "sites": [["Na", "1a", 0, 0, 0], ["Na", "1b", 0, 0, 0.5], ["Pt", "6i", 0.5, 0, 0.2577], ["B", "2c", "1/3", "2/3", 0]], "relaxed_in": "r²SCAN", "starting_structure": "a calculated one from the Materials Project"}, "ground_state": {"method": "r²SCAN", "program": "dft", "energy_above_hull_meV_per_atom": 0, "magnetic_order": "none"}, "notes_on_the_results": {"notes": ["The interpolation puts a band edge 72 meV beyond every calculated level, which is more than our check allows. So the figures are only a guide, and aren't counted as this crystal's values.", "The undoped crystal's own electrons and holes change the coefficient by 10 μV/K or more up to 10²¹ per cm³ at 300 K, up to 10²¹ at 600 K and up to 10²¹ at 900 K, and the second set's often at heavier doping and lower temperature too. Those values, of which some even have their sign reversed, hang on the overlap, and on giving electrons and holes the same relaxation time. r²SCAN can close a real gap.", "The bands have an overlap of 1.69 eV, against an overlap of 1.87 eV without spin–orbit coupling. A narrow gap or an overlap can change much with the method, and these results with it.", "Within 0.3 eV of their top, the valence bands have maxima at a point near k = (0, 0, 0.29) (2 valleys) and at a point near k = (0.13, 0, 0) (6 valleys, 0.19 eV lower). Here k is in the reciprocal axes of the conventional cell. Valleys with a barrier of under 15 meV between them count as one.", "BoltzTraP2 interpolated the bands from 692 k-points that symmetry leaves distinct, and misses further points in and around the overlap by about 8 meV.", "If the real crystal has a gap, even HSE06 may leave it too narrow or closed, since the structure was relaxed without one, which can move the bonds that set it.", "The undoped values hang on the overlap, and the coefficient above all on the assumption that electrons and holes have the same relaxation time. At 300 and 600 K the two sets disagree even in its sign, so the bands alone don't settle it.", "No doping that was calculated gives the coefficient the carriers' own sign, so they have no power factor.", "The remaining notes are on the crystal's structure and ground state.", "Learned potentials relaxed some other structures of this formula and put them higher, and DFT didn't calculate them, so one may still be lower."]}, "run_times": {"this_property": ["r²SCAN+SOC single point with band energies, 4 runs (10 atoms, 8×8×8 k-mesh): from 13 s (bands at 32 k-points) to 49 s (bands at 248 k-points) on 16 vCPUs (AMD EPYC), summing to 2.3 min.", "BoltzTraP2, band interpolation and Boltzmann transport (10 atoms, 16 bands, 692 irreducible k-points): 40 s on 4 vCPUs (AMD EPYC).", "BoltzTraP2, band interpolation and search for valleys (10 atoms, 16 bands, 692 irreducible k-points): 30 s on 4 vCPUs (AMD EPYC).", "Together these used 41 vCPU-minutes."]}}